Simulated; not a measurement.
{"film": "amorphous ZrSiO₄", "guest": "Nb", "method": "Plane-wave PAW DFT in our DFT code, at Γ, in fixed periodic cells with one added atom of the guest. Many starts were proposed by a learned potential, and r²SCAN found every structure here, with a cutoff of 330 eV, coarse grids and a held total spin. Energies are single points at those structures, with a free spin and the program's search for lower electronic states, in r²SCAN, r²SCAN+rVV10 and PBEsol at 570 eV, and in HSE06 and DD-PBE0 at 510 eV. (The cutoffs are smooth, and the program's warnings quote their upper ends, 10% higher.) Another method may prefer another site, spin or path than r²SCAN's. DD-PBE0 is PBE0 with 1/ε∞ of exact exchange, here 0.3. A full shell with a wide gap was tested for a magnetic state only in r²SCAN. There is no spin–orbit coupling, and no thermal or zero-point term. A cell's highest filled and lowest empty Kohn–Sham levels are given where they lie at the guest, shifted for its images, which can put them outside the gap.", "cells": "The film is modelled by 6 periodic cells, with no surface, which were chosen from 8 for a low energy, a wide gap and few dangling bonds. First the learned potential PET-MAD-S 1.6 quenched them from the melt at a median rate of about 70 K/ps, with springs to keep hot anions from pairing. r²SCAN, in an earlier build of our DFT code, then aged each by keeping whichever of over 100 local disturbances lowered it, and r²SCAN+rVV10 relaxed it to zero stress. This record uses 2 of them.", "check_against_measurements": "We found no measured energy of solution or charge level to check these against. Ten ions' bonds in silica, two silicate glasses and As₂Se₃ were a mean of 3.7% from those in X-ray absorption, and mostly too long, which missed our mark of 3%. The measured ions have compensating charges nearby, which these lack, and six are in a glass of another composition.", "known_errors": "Cells scatter by a median 0.14 eV, and in 10 trials another seed's first search moved the stablest energy by a mean of 0.15 eV (each about 6% of a typical one), and at worst by 0.65 eV. In cells four times as large, 9 energies at charge +1 moved by a mean of 0.02 eV (about 1%), 16 at +2 by 0.10 eV (2%), and 10 at higher charges by 0.25 eV (5%), and at worst by 0.53 eV. About a tenth of charged sites have a potential that is centred away from the guest, and can be further off. VASP's r²SCAN, at the same structures, differed from 21 energies of solution by a mean of 0.04 eV (1.5%). A search twice as hard found a site over 0.1 eV lower for 16 of 81 charges, and ended that much higher for 3. Real films have rarer and deeper sites, and other defects, than a few small cells do, and their density may differ.", "film_alone": {"atoms_in_a_cell": {"O": 72, "Si": 18, "Zr": 18}, "density_g_per_cm3": 3.84, "r²SCAN_permittivity_at_Γ_as_a_median_of_three_cells": {"static": 10.43, "optical": 3.29}, "gap_at_Γ_eV": {"r²SCAN": 4.34, "r²SCAN+rVV10": 4.32, "PBEsol": 3.81, "HSE06": 5.51, "DD-PBE0": 6.78}}, "definitions": "An energy of solution is that of moving one atom from its own crystal (bcc Nb, relaxed in each semilocal method on a dense mesh), or from the vacuum, to the lowest site found in a cell. Any electrons go to or from the middle of that method's gap. A real contact sets another Fermi level, and each eV higher adds the charge × 1 eV, so a negative energy needn't mean that the metal dissolves. A charge is the whole cell's, and needn't be the guest's oxidation state. Its images are corrected by Kumagai and Oba's scheme. Charges from 0 to +5 were tried. A learned potential relaxed over 100 starts in a cell, in its voids and its bonds, and at each charge r²SCAN relaxed the lowest few and some others. In cell 1 r²SCAN also started from low sites found there for Mo and Ru. In cell 2 r²SCAN also started from low sites found there for Ta, Au and Ti. The guest replaces no atom, so a slow reaction with the film could end lower. A charge has values only if r²SCAN leaves no loose electron, hole or spin in the film in at least half of the cells, though the film's own bonds may take up or give a pair of electrons. A level under 0 or over the gap lies in a band. Two of the film's atoms count as bonded up to 0.33 Å over their covalent radii's sum, unless both are Si, Ge, B or P and they share two or more N, O or C neighbours. A bond is listed as broken or made only if their distance also changes by over 0.5 Å, and a metal's contacts with metals, Si or Ge aren't listed.", "stablest_charge_at_mid-gap": {"r²SCAN": "+4", "r²SCAN+rVV10": "+4", "PBEsol": "+4", "HSE06": "+4", "DD-PBE0": "+4"}, "its_mean_energy_of_solution_eV": {"from_its_crystal": {"r²SCAN": -2.68, "r²SCAN+rVV10": -2.77, "PBEsol": -2.2}, "from_the_free_atom": {"r²SCAN": -9.1, "r²SCAN+rVV10": -9.53, "PBEsol": -9.9, "HSE06": -9.76, "DD-PBE0": -10.03}}, "references'_moments_μB": {"the_free_atom": 5.0}, "mean_charge_levels_over_the_valence_edge_eV": {"r²SCAN": {"+5/+4": 1.88, "+4/+3": 3.21, "+3/+2": 3.29, "+2/+1": 3.32, "+1/0": 3.66}, "r²SCAN+rVV10": {"+5/+4": 1.87, "+4/+3": 3.18, "+3/+2": 3.29, "+2/+1": 3.31, "+1/0": 3.65}, "PBEsol": {"+5/+4": 1.77, "+4/+3": 2.86, "+3/+1": 2.88, "+1/0": 3.35}, "HSE06": {"+5/+4": 2.55, "+4/+1": 4.13, "+1/0": 4.56}, "DD-PBE0": {"+5/+4": 3.19, "+4/+1": 4.86, "+1/0": 5.29}}, "methods_agree_on": {"the_stablest_charge": true, "the_sign_from_its_crystal": true, "the_sign_from_the_free_atom": true}, "by_charge": {"0": {"mean_from_its_crystal_eV": {"r²SCAN": 2.12, "r²SCAN+rVV10": 2.0, "PBEsol": 2.15}, "mean_from_the_free_atom_eV": {"r²SCAN": -4.3, "r²SCAN+rVV10": -4.76, "PBEsol": -5.55, "HSE06": -3.85, "DD-PBE0": -3.72}, "r²SCAN_lowest_sites": {"cell 1": {"from_its_crystal_eV": 1.65, "film's_bonds_changed": {"broken": {"Zr–O": 31, "Si–O": 3}, "made": {"Zr–O": 32, "Si–O": 3}}, "neighbours_Å": "O 1.90, O 2.03, O 2.17, O 2.21, O 2.23, O 2.31", "guest's_Bader_charge_e": 2.21, "cell's_moment_μB": 1.0, "guest's_Hirshfeld_moment_μB": 0.02, "lowest_empty_level": {"over_the_film's_valence_edge_eV": 4.28, "share_on_the_guest": 0.38}, "atoms_within_3.6_Å_of_the_guest_xyz": "O -1.32 1.19 0.67; O 0.70 -1.20 -1.48; O 1.22 -1.21 1.33; O 2.00 0.92 -0.14; O -1.69 -1.45 -0.05; O -0.48 1.55 -1.64; Zr -1.34 -1.39 -2.09; O -1.00 -0.71 2.94; Si 2.38 1.81 -1.44; Zr -1.75 -2.17 1.82; Si 0.20 1.29 -3.10; Si 1.44 -2.84 1.26; Zr 3.29 -0.52 0.89; Zr -2.60 1.83 -1.36; O 1.79 1.13 -2.79; O -0.01 -3.42 0.89; O 0.60 2.69 2.27"}, "cell 2": {"from_its_crystal_eV": 2.6, "film's_bonds_changed": {"broken": {"Zr–O": 12, "Si–O": 1}, "made": {"Zr–O": 10, "Si–O": 1}}, "neighbours_Å": "O 1.87, O 2.09, O 2.26, O 2.32, Zr 2.75", "guest's_Bader_charge_e": 1.36, "cell's_moment_μB": 1.0, "guest's_Hirshfeld_moment_μB": 0.41, "highest_filled_level": {"over_the_film's_valence_edge_eV": 3.14, "share_on_the_guest": 0.33}, "lowest_empty_level": {"over_the_film's_valence_edge_eV": 4.23, "share_on_the_guest": 0.27}, "atoms_within_3.6_Å_of_the_guest_xyz": "O -0.95 -0.58 1.50; O 0.11 2.08 0.20; O -0.33 -1.40 -1.74; O -0.95 1.10 -1.80; Zr 2.47 -0.65 1.05; Si -0.95 2.51 -1.01; O -2.83 -0.84 -0.81; Zr 1.98 2.42 1.10; Zr -2.17 -0.37 -2.62; Zr -0.37 -1.85 2.91"}}}, "+1": {"mean_from_its_crystal_eV": {"r²SCAN": 0.63, "r²SCAN+rVV10": 0.51, "PBEsol": 0.7}, "mean_from_the_free_atom_eV": {"r²SCAN": -5.79, "r²SCAN+rVV10": -6.25, "PBEsol": -7.0, "HSE06": -5.65, "DD-PBE0": -5.62}, "r²SCAN_lowest_sites": {"cell 1": {"from_its_crystal_eV": -0.08, "charge_correction_in_that_eV": 0.22, "film's_bonds_changed": {"broken": {"Zr–O": 31, "Si–O": 3}, "made": {"Zr–O": 32, "Si–O": 3}}, "neighbours_Å": "O 1.88, O 2.07, O 2.20, O 2.22, O 2.23, O 2.30", "guest's_Bader_charge_e": 2.2, "cell's_moment_μB": 0, "lowest_empty_level": {"over_the_film's_valence_edge_eV": 3.94, "share_on_the_guest": 0.48}, "atoms_within_3.6_Å_of_the_guest_xyz": "O -1.30 1.19 0.66; O 0.76 -1.24 -1.47; O -1.65 -1.45 -0.05; O 1.33 -1.22 1.30; O 2.07 0.80 -0.21; O -0.48 1.51 -1.67; Zr -1.35 -1.39 -2.09; O -0.91 -0.72 2.89; Zr -1.75 -2.16 1.83; Si 2.40 1.78 -1.47; Si 0.20 1.25 -3.13; Si 1.47 -2.87 1.24; Zr 3.31 -0.44 0.97; Zr -2.61 1.85 -1.39; O 0.65 2.67 2.19; O 0.00 -3.40 0.89; O 1.79 1.13 -2.84"}, "cell 2": {"from_its_crystal_eV": 1.34, "charge_correction_in_that_eV": 0.11, "film's_bonds_changed": {"broken": {"Zr–O": 12, "Si–O": 1}, "made": {"Zr–O": 10, "Si–O": 1}}, "neighbours_Å": "O 1.81, O 2.09, O 2.19, O 2.20, Zr 2.86", "guest's_Bader_charge_e": 1.6, "cell's_moment_μB": 0.0, "guest's_Hirshfeld_moment_μB": 0.07, "highest_filled_level": {"over_the_film's_valence_edge_eV": 2.27, "share_on_the_guest": 0.42}, "lowest_empty_level": {"over_the_film's_valence_edge_eV": 3.6, "share_on_the_guest": 0.33}, "atoms_within_3.6_Å_of_the_guest_xyz": "O -0.64 -0.69 1.55; O 0.14 2.07 0.28; O -0.94 1.07 -1.67; O -0.30 -1.41 -1.67; Si -0.94 2.51 -0.91; Zr 2.51 -0.69 1.17; O -2.75 -0.86 -0.65; Zr -2.18 -0.42 -2.50; Zr 2.00 2.41 1.22"}}}, "+2": {"mean_from_its_crystal_eV": {"r²SCAN": -0.52, "r²SCAN+rVV10": -0.63, "PBEsol": -0.2}, "mean_from_the_free_atom_eV": {"r²SCAN": -6.94, "r²SCAN+rVV10": -7.39, "PBEsol": -7.9, "HSE06": -6.93, "DD-PBE0": -6.96}, "r²SCAN_lowest_sites": {"cell 1": {"from_its_crystal_eV": -1.3, "charge_correction_in_that_eV": 0.59, "film's_bonds_changed": {"broken": {"Zr–O": 31, "Si–O": 3}, "made": {"Zr–O": 33, "Si–O": 3}}, "neighbours_Å": "O 1.87, O 2.12, O 2.14, O 2.23, O 2.23, O 2.31", "guest's_Bader_charge_e": 2.2, "cell's_moment_μB": 1.0, "lowest_empty_level": {"over_the_film's_valence_edge_eV": 3.76, "share_on_the_guest": 0.41}, "atoms_within_3.6_Å_of_the_guest_xyz": "O -1.35 1.12 0.65; O -1.42 -1.58 -0.05; O 0.81 -1.18 -1.59; O 1.32 -1.31 1.23; O 2.07 0.79 -0.24; O -0.51 1.49 -1.68; Zr -1.19 -1.40 -2.11; O -0.80 -0.81 2.86; Si 2.38 1.78 -1.50; Zr -1.71 -2.22 1.82; Si 0.18 1.25 -3.14; O 0.62 2.64 2.09; Zr 3.25 -0.48 0.98; O -2.88 -0.25 -1.95; Zr -2.67 1.76 -1.46; Si 1.51 -2.97 1.20; O 1.77 1.13 -2.87"}, "cell 2": {"from_its_crystal_eV": 0.26, "charge_correction_in_that_eV": 0.6, "film's_bonds_changed": {"broken": {"Zr–O": 4}, "made": {"Zr–O": 4}}, "neighbours_Å": "O 2.03, O 2.05, O 2.18, O 2.18, O 2.28, O 2.35, Zr 2.67", "guest's_Bader_charge_e": 2.03, "cell's_moment_μB": 1.0, "guest's_Hirshfeld_moment_μB": 0.54, "highest_filled_level": {"over_the_film's_valence_edge_eV": 2.74, "share_on_the_guest": 0.4}, "lowest_empty_level": {"over_the_film's_valence_edge_eV": 3.59, "share_on_the_guest": 0.22}, "atoms_within_3.6_Å_of_the_guest_xyz": "O -1.74 0.79 0.70; O 1.42 0.12 -1.47; O 1.34 1.48 0.87; O -0.45 -1.86 -1.04; O 1.75 -1.09 0.99; O -0.76 1.60 -1.54; Zr -0.51 -0.36 -2.60; Zr 2.89 0.34 -0.01; O -0.92 -0.38 2.86; Si -0.94 -3.14 -0.16; Si 1.20 2.54 2.08; O -2.30 -2.65 0.56"}}}, "+3": {"mean_from_its_crystal_eV": {"r²SCAN": -1.64, "r²SCAN+rVV10": -1.76, "PBEsol": -1.25}, "mean_from_the_free_atom_eV": {"r²SCAN": -8.07, "r²SCAN+rVV10": -8.52, "PBEsol": -8.95, "HSE06": -8.24, "DD-PBE0": -8.33}, "r²SCAN_lowest_sites": {"cell 1": {"from_its_crystal_eV": -2.61, "charge_correction_in_that_eV": 1.12, "film's_bonds_changed": {"broken": {"Zr–O": 31, "Si–O": 3}, "made": {"Zr–O": 33, "Si–O": 3}}, "neighbours_Å": "O 1.87, O 2.13, O 2.14, O 2.23, O 2.24, O 2.30", "guest's_Bader_charge_e": 2.23, "cell's_moment_μB": 0, "highest_filled_level": {"over_the_film's_valence_edge_eV": 1.9, "share_on_the_guest": 0.49}, "atoms_within_3.6_Å_of_the_guest_xyz": "O -1.35 1.12 0.65; O 0.82 -1.16 -1.59; O -1.40 -1.62 -0.08; O 1.33 -1.29 1.24; O 2.08 0.79 -0.24; O -0.50 1.50 -1.68; Zr -1.16 -1.36 -2.14; O -0.80 -0.78 2.85; Zr -1.71 -2.20 1.82; Si 2.40 1.78 -1.50; Si 0.20 1.27 -3.14; O 0.64 2.66 2.08; Zr 3.27 -0.45 0.99; O -2.86 -0.25 -1.93; Zr -2.66 1.79 -1.46; Si 1.53 -2.94 1.22; O 1.79 1.15 -2.87"}, "cell 2": {"from_its_crystal_eV": -0.68, "charge_correction_in_that_eV": 1.31, "film's_bonds_changed": {"broken": {"Zr–O": 4}, "made": {"Zr–O": 4}}, "neighbours_Å": "O 1.95, O 2.00, O 2.13, O 2.19, O 2.22, O 2.38, Zr 2.78, O 2.87", "guest's_Bader_charge_e": 2.27, "cell's_moment_μB": 0, "highest_filled_level": {"over_the_film's_valence_edge_eV": 1.66, "share_on_the_guest": 0.47}, "lowest_empty_level": {"over_the_film's_valence_edge_eV": 3.2, "share_on_the_guest": 0.28}, "atoms_within_3.6_Å_of_the_guest_xyz": "O -1.74 0.69 0.55; O 1.40 0.16 -1.42; O 1.35 1.43 0.83; O -0.49 -1.83 -1.09; O 1.75 -1.04 0.88; O -0.78 1.55 -1.63; Zr -0.58 -0.40 -2.69; O -0.92 -0.46 2.68; Zr 3.03 0.53 -0.12; Si -0.94 -3.17 -0.26; Si 1.19 2.51 2.03; O -0.38 2.44 2.49"}}}, "+4": {"mean_from_its_crystal_eV": {"r²SCAN": -2.68, "r²SCAN+rVV10": -2.77, "PBEsol": -2.2}, "mean_from_the_free_atom_eV": {"r²SCAN": -9.1, "r²SCAN+rVV10": -9.53, "PBEsol": -9.9, "HSE06": -9.76, "DD-PBE0": -10.03}, "r²SCAN_lowest_sites": {"cell 1": {"from_its_crystal_eV": -3.08, "charge_correction_in_that_eV": 1.82, "film's_bonds_changed": {"broken": {"Zr–O": 31, "Si–O": 3}, "made": {"Zr–O": 32, "Si–O": 3}}, "neighbours_Å": "O 1.82, O 2.10, O 2.16, O 2.17, O 2.19, O 2.27", "guest's_Bader_charge_e": 2.5, "cell's_moment_μB": 1.0, "guest's_Hirshfeld_moment_μB": 0.77, "highest_filled_level": {"over_the_film's_valence_edge_eV": 1.16, "share_on_the_guest": 0.64}, "lowest_empty_level": {"over_the_film's_valence_edge_eV": 2.86, "share_on_the_guest": 0.36}, "atoms_within_3.6_Å_of_the_guest_xyz": "O -1.36 1.04 0.64; O -1.47 -1.48 -0.26; O 1.25 -1.34 1.14; O 2.03 0.69 -0.38; O 0.64 -1.24 -1.70; O -0.66 1.21 -1.81; O -0.91 -0.91 2.67; Zr -1.27 -1.49 -2.36; O 0.59 2.51 1.86; Si 2.31 1.67 -1.66; Zr -1.81 -2.30 1.60; Zr 3.23 -0.58 0.85; Si 0.10 1.09 -3.28; Si 1.41 -3.00 1.03; Zr -1.40 2.91 1.50; O 1.69 0.98 -2.99; O -0.05 -3.53 0.60"}, "cell 2": {"from_its_crystal_eV": -2.29, "charge_correction_in_that_eV": 1.3, "film's_bonds_changed": {"broken": {"Zr–O": 14, "Si–O": 3}, "made": {"Zr–O": 13, "Si–O": 3}}, "neighbours_Å": "O 1.77, O 2.04, O 2.04, O 2.06, O 2.08", "guest's_Bader_charge_e": 2.5, "cell's_moment_μB": 1.0, "guest's_Hirshfeld_moment_μB": 0.7, "highest_filled_level": {"over_the_film's_valence_edge_eV": 1.97, "share_on_the_guest": 0.59}, "atoms_within_3.6_Å_of_the_guest_xyz": "O -0.71 -1.38 -0.85; O -0.13 1.55 -1.31; O 2.00 0.09 -0.41; O 0.53 -0.74 1.85; O -1.34 0.82 1.36; Zr 1.79 1.29 -2.09; Si 0.98 -2.33 1.78; O 1.95 -2.54 0.47; Zr -0.58 0.35 3.31; O -0.40 -3.13 1.51"}}}, "+5": {"mean_from_its_crystal_eV": {"r²SCAN": -2.39, "r²SCAN+rVV10": -2.48, "PBEsol": -2.06}, "mean_from_the_free_atom_eV": {"r²SCAN": -8.81, "r²SCAN+rVV10": -9.24, "PBEsol": -9.76, "HSE06": -9.56, "DD-PBE0": -9.82}, "r²SCAN_lowest_sites": {"cell 1": {"from_its_crystal_eV": -2.35, "charge_correction_in_that_eV": 3.05, "film's_bonds_changed": {"broken": {"Zr–O": 31, "Si–O": 3}, "made": {"Zr–O": 32, "Si–O": 3}}, "neighbours_Å": "O 1.77, O 1.91, O 2.02, O 2.12, O 2.12, O 2.19", "guest's_Bader_charge_e": 2.86, "cell's_moment_μB": 0, "lowest_empty_level": {"over_the_film's_valence_edge_eV": 1.72, "share_on_the_guest": 0.6}, "atoms_within_3.6_Å_of_the_guest_xyz": "O -0.99 1.13 0.94; O -1.41 -1.28 -0.14; O 1.13 -1.20 1.17; O -0.61 1.18 -1.65; O 1.98 0.71 -0.29; O 0.59 -1.24 -1.71; Zr -1.30 -1.47 -2.40; O -1.02 -0.97 2.92; Si 2.34 1.73 -1.53; Si 1.33 -2.86 1.02; Si 0.15 1.07 -3.14; Zr 3.23 -0.58 0.91; Zr -1.86 -2.28 1.75; O -0.11 -3.43 0.63; O -2.88 -0.31 -1.96; O 1.74 1.01 -2.87"}, "cell 2": {"from_its_crystal_eV": -2.44, "charge_correction_in_that_eV": 2.26, "film's_bonds_changed": {"broken": {"Zr–O": 14, "Si–O": 3}, "made": {"Zr–O": 12, "Si–O": 3}}, "neighbours_Å": "O 1.75, O 1.94, O 1.94, O 2.00, O 2.03", "guest's_Bader_charge_e": 2.85, "cell's_moment_μB": 0, "lowest_empty_level": {"over_the_film's_valence_edge_eV": 2.19, "share_on_the_guest": 0.58}, "atoms_within_3.6_Å_of_the_guest_xyz": "O -0.68 -1.39 -0.82; O -0.13 1.44 -1.29; O 1.88 0.00 -0.48; O 0.50 -0.76 1.78; O -1.35 0.77 1.30; Zr 1.85 1.27 -2.15; Si 0.96 -2.38 1.77; O 1.93 -2.58 0.46; Zr -0.60 0.33 3.31; O -0.42 -3.16 1.51; Si -2.85 1.32 1.74"}}}}, "doubts": ["Some of these results are doubtful; see the notes after them."], "notes_on_the_results": {"doubts": ["At charge 0 in cell 1, in r²SCAN, r²SCAN+rVV10, PBEsol, HSE06 and DD-PBE0, an electron lies in the film, away from the guest.", "At charge 0 in cell 1, the film is close to its structure at another charge, which ends 0.70 eV lower in r²SCAN once the guest is taken out, and that gain isn't counted here either.", "At charge +1 in cell 1, in r²SCAN, r²SCAN+rVV10, PBEsol, HSE06 and DD-PBE0, an electron lies in the film, away from the guest.", "At charge +1 in cell 1, the film is close to its structure at another charge, which ends 0.70 eV lower in r²SCAN once the guest is taken out, and that gain isn't counted here either.", "At charge +2 in cell 1, in r²SCAN, r²SCAN+rVV10, PBEsol, HSE06 and DD-PBE0, an electron lies in the film, away from the guest.", "At charge +2 in cell 1, the film is close to its structure at another charge, which ends 0.70 eV lower in r²SCAN once the guest is taken out, and that gain isn't counted here either.", "At charge +2, the cells' sites rank quite differently in DD-PBE0 than in r²SCAN, so the mean there is probably too high, and its levels unsure.", "At charge +3 in cell 1, the film is close to its structure at another charge, which ends 0.70 eV lower in r²SCAN once the guest is taken out, and that gain isn't counted here either.", "At charge +3, the cells' sites rank quite differently in DD-PBE0 than in r²SCAN, so the mean there is probably too high, and its levels unsure.", "At charge +4 in cell 1, the film is close to its structure at another charge, which ends 0.70 eV lower in r²SCAN once the guest is taken out, and that gain isn't counted here either.", "At charge +5 in cell 1, the film ends 0.70 eV lower in r²SCAN once the guest is taken out again, and that gain isn't counted."]}, "run_times": ["the guest's starting places, by geometry alone, 2 runs: 6 to 7 s each on 4 vCPUs (AMD EPYC 9755).", "relaxations with a learned potential, and not DFT, 24 runs (109 atoms): 4 to 22 s each on one shared H100.", "relaxations at each charge, in r²SCAN at the searches' cutoff, in our DFT code, 2 runs (109 atoms): 283 to 327 s each on one H100.", "relaxations at each charge, in r²SCAN at the searches' cutoff, in our DFT code, 14 runs (109 atoms): 194 to 3,444 s each on 4 vCPUs (AMD EPYC 9755).", "single points in r²SCAN, then r²SCAN+rVV10, then PBEsol, with the search for lower states, in our DFT code, 14 runs (108 to 109 atoms): 109 to 772 s each on 8 vCPUs (AMD EPYC, AMD EPYC 9755).", "single points in HSE06, then DD-PBE0, with the search for lower states, in our DFT code, 2 runs (108 atoms): 16 to 18 s each on one H200.", "relaxations of the film with the guest taken out, in r²SCAN at the searches' cutoff, in our DFT code, 4 runs (108 atoms): 511 to 782 s each on 4 vCPUs (AMD EPYC 9755).", "single points in r²SCAN, with the search for lower states, in our DFT code, 4 runs (108 atoms): 185 to 600 s each on 8 vCPUs (AMD EPYC 9755).", "single points in HSE06, then DD-PBE0, with the search for lower states, in our DFT code, 12 runs (109 atoms): 16 to 71 s each on one H100.", "the free atom in r²SCAN, in our DFT code (1 atoms): 62 s on 8 vCPUs (AMD EPYC).", "the free atom in r²SCAN+rVV10, in our DFT code (1 atoms): 88 s on 8 vCPUs (AMD EPYC).", "the free atom in PBEsol, in our DFT code (1 atoms): 135 s on 8 vCPUs (AMD EPYC).", "the free atom in HSE06, in our DFT code (1 atoms): 79 s on 8 vCPUs (AMD EPYC).", "the free atom in DD-PBE0, in our DFT code (1 atoms): 81 s on 8 vCPUs (AMD EPYC).", "the guest's own crystal, relaxed in r²SCAN, in our DFT code (1 atoms): 11 s on 8 vCPUs (AMD EPYC).", "the guest's own crystal, relaxed in r²SCAN+rVV10, in our DFT code (1 atoms): 13 s on 8 vCPUs (AMD EPYC).", "the guest's own crystal, relaxed in PBEsol, in our DFT code (1 atoms): 10 s on 8 vCPUs (AMD EPYC)."]}